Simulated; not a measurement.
{"formula": "YbAl2", "space_group": "Fd-3m", "property": "relaxed structure and ground state", "method": {"name": "vdW-DF2", "program": "VASP 6.6.1", "in_general": "The crystal is relaxed with density functional theory in VASP, a plane-wave PAW code, using vdW-DF2, a nonlocal van der Waals functional, with spin. DFT starts from a learned potential's guess (PET-MAD or PET-OMat) where that lies near the starting structure, and from the starting structure too where the guess goes far. A few collinear magnetic orders are tried wherever a moment survives, and the relaxation keeps the starting symmetry unless such an order lowers it. All this is at 0 K, for perfectly ordered crystals, without zero-point energy, spin–orbit coupling or a Hubbard U. VASP gives the energies, forces and stresses, and our own optimiser moves the atoms and the cell, with the stress corrected for the finite cutoff."}, "notes": ["Yb's 4f electrons are in the valence. Functionals often place such levels poorly, and we haven't tested vdW-DF2 on them."], "structure": {"origin_choice": 2, "cell": {"a": 7.96}, "sites": [["Yb", "8a", 0.125, 0.125, 0.125], ["Al", "16d", 0.5, 0.5, 0.5]], "relaxed_in": "vdW-DF2", "starting_structure": "a calculated one from the Materials Project", "before_relaxation": {"space_group": "Fd-3m", "origin_choice": 2, "cell": {"a": 7.973}, "sites": [["Yb", "8a", 0.125, 0.125, 0.125], ["Al", "16d", 0.5, 0.5, 0.5]]}}, "values": {"volume_Å3_per_atom": 21.02, "density_g_per_cm3": 5.98, "formation_energy_eV_per_atom": -0.405, "band_gap_eV": 0.0, "magnetic_order": "none"}, "notes_on_the_results": {"notes": ["Relaxed YbAl₂: space group Fd-3m, 6 atoms in the primitive cell, 21.02 Å³ per atom, 5.98 g/cm³", "Neighbours: Yb has 12 Al at 3.30 Å and 4 Yb at 3.45 Å. Al has 6 Al at 2.81 Å and 6 Yb at 3.30 Å [icosahedron].", "Formation energy: −0.405 eV per atom, from fcc Yb (space group Fm-3m) and fcc Al (space group Fm-3m).", "Magnetism: no moments. No lower state came from starting with parallel spins.", "Band gap (vdW-DF2): none, so it is a metal. The density of states at the Fermi level, averaged over about 0.1 eV, is 0.87 per eV per atom."]}, "run_times": {"this_calculation": ["VASP, vdW-DF2 single point, 4 runs (6 atoms): from 28 s (4×4×4 k-mesh, spin-polarised, light settings) to 66 s (6×6×6 k-mesh, spin-polarised, light settings) on 16 vCPUs (AMD EPYC), summing to 2.7 min.", "The learned potential PET-OMat, finite-difference Hessian to precondition DFT's relaxation (6 atoms): 9 s on 4 vCPUs (AMD EPYC).", "VASP, vdW-DF2 relaxation (6 atoms, 5×5×5 k-mesh, 3 steps): 1.8 min on 16 vCPUs (AMD EPYC).", "VASP, vdW-DF2 single point with band energies (6 atoms, 7×7×7 k-mesh, bands at 45 k-points): 2.1 min on 16 vCPUs (AMD EPYC).", "Together these used 1.8 vCPU-hours."]}}